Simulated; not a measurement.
{"formula": "Mg8RuZn2", "space_group": "C2/m", "property": "plasma frequency and Fermi velocity", "method": {"name": "r²SCAN", "program": "The DFT code and BoltzTraP2 26.3.1", "known_error": "In our tests on 28 metals, its plasma frequencies missed the measured ones by 13% in the median and were mostly too high, most of all in the magnets Fe and FeSn, at 1.7 and 2.6 times the measured."}, "notes": ["BoltzTraP2 interpolated the bands from 6132 irreducible k-points. The sums over the Fermi surface are at 300 K, without spin–orbit coupling. The plasma frequency is Drude's, unscreened. All electrons are taken to have one mean free path λ, which isn't calculated. Correlations that make electrons heavier are left out."], "values": {"plasma_frequency_eV": 4.5, "rms_fermi_velocity_1e5_m_per_s": 5.79, "resistivity_times_mean_free_path_1e-16_ohm_m2": 15.0, "lowest_plasma_frequency_eV": 3.6, "highest_plasma_frequency_eV": 4.91, "resistivity_times_mean_free_path_along_best_axis_1e-16_ohm_m2": 13.0, "resistivity_times_mean_free_path_along_worst_axis_1e-16_ohm_m2": 20.8}, "structure": {"cell": {"a": 14.938, "b": 4.535, "c": 6.786, "beta": 113.89}, "sites": [["Mg", "4i", 0.1085, 0, 0.4295], ["Mg", "4i", 0.1624, 0, 0.9181], ["Mg", "4i", 0.3285, 0, 0.7724], ["Mg", "4i", 0.477, 0, 0.2196], ["Ru", "2a", 0, 0, 0], ["Zn", "4i", 0.3078, 0, 0.3301]], "relaxed_in": "r²SCAN", "starting_structure": "a calculated one from the Alexandria database"}, "ground_state": {"method": "r²SCAN", "program": "dft", "energy_above_hull_meV_per_atom": 74, "magnetic_order": "none"}, "notes_on_the_results": {"notes": ["The plasma frequency is 4.91 eV along b, 4.85 at 11° from the normal to the ab plane and 3.60 at 11° from a, with a root mean square of 4.50. On their own k-mesh, these sums have 0.44 states per eV and atom at the Fermi level.", "The resistivity times λ is 13.0 × 10⁻¹⁶ Ω m² along b, 13.4 at 12° from c and 20.8 at 12° from the normal to the bc plane, with a harmonic mean of 15.0."]}, "run_times": {"this_property": ["r²SCAN single point with band energies, 11 runs (11 atoms, 243 k-points): from 10 s (bands at 102 k-points) to 48 s (bands at 2,044 k-points) on 16 vCPUs (AMD EPYC), summing to 4.5 min.", "BoltzTraP2, band interpolation and Boltzmann transport, 4 runs (11 atoms): from 5 s (6 bands, 102 irreducible k-points) to 25 s (7 bands, 2,071 irreducible k-points) on 4 vCPUs (AMD EPYC), summing to 45 s.", "BoltzTraP2, band interpolation and Boltzmann transport (11 atoms, 7 bands, 6,132 irreducible k-points): 86 s on 32 vCPUs (Intel Xeon).", "Together these used 2.0 vCPU-hours."]}}